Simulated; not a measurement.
{"title": "The residual resistivity of TiSi2 (C54) with Ru on sites of Ti, 6.2 for each 100 of all its sites, which is 19% of its Ti sites", "composition, at.%": {"Ti": 27.1, "Si": 66.7, "Ru": 6.2}, "the perfect crystal": "TiSi2 (C54), Fddd (70)", "series": ["The residual resistivity of TiSi2 (C54) with Ru on sites of Ti", "The residual resistivity of TiSi2 (C54) with defects, about 6 for each 100 of all the crystal's sites", "The residual resistivity of silicides with Ru on sites of the other element, about 6 for each 100 of all the crystal's sites"], "method": "The Kubo–Greenwood formula, summed by our own script on the levels and velocities of plane-wave PAW DFT in VASP 6.6.1, in r²SCAN, PBEsol and LDA, all on structures that PBEsol relaxed at 400 eV on 2×2×2 k-points. Each method has one self-consistent run on each cell, on 8 other inequivalent k-points, at 400 eV, with a Gaussian smearing of 0.1 eV and the PBE PAW datasets Si, Ti_pv and Ru. The runs have no spin, and no moments were tried. A periodic cell conducts perfectly by itself, so each one's conductivity, as a mean over directions, was summed with an added scattering rate η of 0.1 to 0.5 eV (a Lorentzian's half width), and fitted to 1/(ρ + aη) + cη. The result is the cells' mean ρ, and the extrapolation is our own. The atoms are at rest, so it leaves out phonons, as well as grain boundaries, surfaces, spin–orbit coupling and localisation beyond the cell.", "structures found by": "Three supercells of different shapes each had 70 Ti and 140 Si sites. In each, 13 random Ti atoms were replaced by Ru. Each cell was shaken and relaxed on the learned potential PET-MAD, and PBEsol then relaxed its atoms and its cell. The disorder is frozen in, and wasn't annealed. We didn't calculate whether the crystal would hold so much, or would hold it in this form, so a real film may instead have other defects, clusters or a second phase.", "our tests": "We compared about 680 of our results with about 3 defects for each 100 sites, in PBEsol, with the dilute limit by another method and program, which they needn't match exactly. In hosts with ample carriers, about 530 defects with no spin gave a median of 0.99 times that limit, with four fifths between 0.78 and 1.22 times, and all between 0.3 and 2.5. Another 70 weak scatterers, whose limit is under 5 µΩ·cm, gave 0.8 to 2.3 times, and 34 that were run with spin 0.2 to 1.9. In semimetals and other hosts with few carriers, 46 gave 0.1 to 3.3 times. That leaves out the cases that we call unresolved and ten whose guests lay in another place, and no larger amount was compared. The functionals share these errors, so their spread is no bound on them.", "lab check": "This method narrowly passed its lab check on crystals. r²SCAN (or PBEsol, for three with moments) was off by a factor of 1.32 on average, where our limit for passing is 1.35, against the measured residual resistivities of 21 crystals with 2 to 26% of vacancies or solutes. It gave 0.6 to 1.3 times the measured value, but 3.5 times for one nitride whose perfect crystal is unstable. It put in the right order all ten pairs that differ only in amount, and whose measured values differ by over 20%. None had interstitials or exchanged atoms, and none was of NiAl, TiN, Ru, Mo, Rh or Ir.", "results": {"r²SCAN": {"the residual resistivity, in µΩ·cm": 198, "the same from each cell alone, µΩ·cm": [220, 183, 192], "the same from η of 0.2 to 0.6 eV, µΩ·cm": 200, "the same for the perfect crystal, which should give zero, µΩ·cm": 1.1, "states at the Fermi level, per eV and atom": 0.33, "the perfect crystal's states there": 0.36}, "PBEsol": {"the residual resistivity, in µΩ·cm": 194, "the same from each cell alone, µΩ·cm": [214, 179, 189], "the same from η of 0.2 to 0.6 eV, µΩ·cm": 196, "the same for the perfect crystal, which should give zero, µΩ·cm": 1.4, "states at the Fermi level, per eV and atom": 0.36, "the perfect crystal's states there": 0.39}, "LDA": {"the residual resistivity, in µΩ·cm": 194, "the same from each cell alone, µΩ·cm": [214, 178, 189], "the same from η of 0.2 to 0.6 eV, µΩ·cm": 196, "the same for the perfect crystal, which should give zero, µΩ·cm": 1.4, "states at the Fermi level, per eV and atom": 0.36, "the perfect crystal's states there": 0.4}}, "the methods' range, as % of their mean": 2, "the resistivity over the number of defects for each 100 of all the sites, µΩ·cm": {"r²SCAN": 32, "PBEsol": 31, "LDA": 31}, "each element's rough share of the states at the Fermi level within the atoms' spheres, in r²SCAN, %": {"Ti": 65, "Si": 17, "Ru": 19}, "the relaxed cells, in PBEsol": {"density, g/cm³": 4.66, "the perfect crystal's density, g/cm³": 4.18, "swelling over the perfect crystal with as many sites, % by volume (unsure by 0.5 points or more)": -1.9, "the largest principal strain of any cell against the perfect crystal, at equal volumes, % (unsure by up to 2 points)": 1.0, "rms move of the atoms from their sites, Å": 0.04, "shortest and typical distance from an atom of the first element to the nearest of the second, Å": {"Ru–Ru": [3.15, 4.14], "Ru–Ti": [3.06, 3.14], "Ru–Si": [2.44, 2.5], "Ti–Ti": [3.1, 3.14], "Ti–Si": [2.48, 2.52], "Si–Si": [2.44, 2.49]}}, "the first cell": {"vectors, Å": [[-4.676, -12.22, 4.26], [4.683, 4.067, 12.77], [-11.695, 8.145, 4.249]], "atoms, Å": [["Si", -15.19, -3.35, 10.65], ["Si", -3.47, -8.88, 6.41], ["Si", -14.02, -2.81, 12.77], ["Si", -2.3, -5.43, 8.5], ["Si", -3.55, -3.36, 6.4], ["Si", -3.54, -0.79, 6.39], ["Si", -2.34, -2.76, 8.53], ["Si", -2.37, 2.76, 8.53], ["Si", -1.17, 0.69, 6.4], ["Si", -1.14, 3.33, 6.35], ["Si", -0.03, 1.31, 8.52], ["Si", -4.69, -5.39, 12.78], ["Si", -3.48, -7.39, 10.64], ["Si", -3.49, -4.85, 10.64], ["Si", -2.33, -6.78, 12.77], ["Si", -2.34, -1.28, 12.76], ["Si", -1.17, -3.36, 10.66], ["Si", -1.18, -0.72, 10.64], ["Si", 0.01, -2.7, 12.76], ["Si", 0.0, 2.79, 12.78], ["Si", 1.15, 0.75, 10.66], ["Si", 1.14, 3.35, 10.61], ["Si", 2.31, 1.32, 12.8], ["Si", -2.3, -5.39, 17.03], ["Si", -1.15, -7.39, 14.89], ["Si", -1.15, -4.81, 14.89], ["Si", -4.67, -10.9, 4.27], ["Si", -4.67, -5.38, 4.26], ["Si", 1.19, -3.35, 14.87], ["Si", 1.18, -0.76, 14.9], ["Si", -2.34, -6.83, 4.23], ["Si", -2.35, -1.29, 4.25], ["Si", -1.18, -3.35, 2.16], ["Si", -1.17, -0.67, 2.12], ["Si", -11.7, 5.41, 8.52], ["Si", -4.66, -9.51, 8.53], ["Si", -5.9, 0.71, 6.36], ["Si", -5.87, 3.35, 6.4], ["Si", -4.67, 1.31, 8.53], ["Si", -9.36, -5.4, 12.77], ["Si", -3.51, 4.81, 6.38], ["Si", -8.19, -4.79, 10.62], ["Si", -2.36, 5.39, 8.5], ["Si", -7.01, -1.34, 12.77], ["Si", -5.85, -3.34, 10.62], ["Si", -5.86, -0.74, 10.63], ["Si", -4.67, -2.75, 12.74], ["Si", -4.67, 2.75, 12.8], ["Si", -3.51, 0.72, 10.65], ["Si", -3.51, 3.35, 10.66], ["Si", -2.34, 1.3, 12.79], ["Si", -2.33, 6.82, 12.77], ["Si", -1.14, 4.8, 10.62], ["Si", -5.83, -4.81, 14.91], ["Si", 0.01, 5.37, 12.77], ["Si", -4.65, -1.31, 17.03], ["Si", -3.47, -3.35, 14.87], ["Si", -3.48, -0.81, 14.9], ["Si", -2.3, -2.77, 17.02], ["Si", -7.03, -1.3, 4.23], ["Si", -1.18, 0.69, 14.9], ["Si", -1.17, 3.4, 14.89], ["Si", -4.68, -2.79, 4.24], ["Si", -4.65, 2.78, 4.27], ["Si", -3.5, 0.76, 2.13], ["Si", -8.17, -8.87, 6.39], ["Si", -2.35, 1.27, 4.28], ["Si", -7.02, -5.43, 8.51], ["Si", -5.81, -7.43, 6.36], ["Si", -5.82, -4.8, 6.41], ["Si", -4.66, -6.82, 8.5], ["Si", -4.67, -1.27, 8.5], ["Si", -8.19, 4.79, 6.38], ["Si", -12.86, -4.8, 10.63], ["Si", -7.03, 5.37, 8.54], ["Si", -11.68, -1.33, 12.74], ["Si", -10.5, -3.34, 10.61], ["Si", -10.51, -0.74, 10.62], ["Si", -9.34, -2.77, 12.76], ["Si", -9.35, 2.76, 12.77], ["Si", -8.17, 0.72, 10.62], ["Si", -8.17, 3.32, 10.65], ["Si", -7.0, 1.31, 12.76], ["Si", -7.05, 6.83, 12.75], ["Si", -5.84, 4.76, 10.67], ["Si", -5.85, 7.44, 10.61], ["Si", -4.68, 5.39, 12.77], ["Si", -9.34, -1.36, 17.0], ["Si", -8.18, -3.37, 14.89], ["Si", -8.18, -0.73, 14.89], ["Si", -7.0, -2.75, 17.02], ["Si", -6.99, 2.73, 17.0], ["Si", -5.84, 0.67, 14.87], ["Si", -5.85, 3.39, 14.92], ["Si", -4.64, 1.27, 16.99], ["Si", -9.37, 2.77, 4.25], ["Si", -3.52, 4.82, 14.9], ["Si", -3.51, 7.45, 14.89], ["Si", -7.03, 1.31, 4.25], ["Si", -11.69, -5.43, 8.52], ["Si", -10.51, -7.42, 6.37], ["Si", -10.49, -4.81, 6.39], ["Si", -9.34, -6.89, 8.51], ["Si", -9.38, -1.38, 8.51], ["Si", -8.18, -3.32, 6.38], ["Si", -8.19, -0.76, 6.4], ["Si", -6.99, -2.72, 8.51], ["Si", -7.01, 2.78, 8.52], ["Si", -12.86, 0.73, 10.63], ["Si", -1.16, -4.83, 6.39], ["Si", -11.66, 1.31, 12.77], ["Si", -0.01, -1.34, 8.51], ["Si", -10.54, 4.75, 10.63], ["Si", -10.54, 7.42, 10.65], ["Si", -9.35, 5.34, 12.76], ["Si", 2.36, 2.72, 8.5], ["Si", -8.19, 8.91, 10.63], ["Si", -12.86, -0.73, 14.89], ["Si", -7.04, 9.39, 12.76], ["Si", 0.02, -5.44, 12.77], ["Si", -10.53, 0.73, 14.91], ["Si", -10.52, 3.33, 14.9], ["Si", -9.33, 1.33, 17.03], ["Si", -9.38, 6.91, 17.01], ["Si", -8.21, 4.83, 14.91], ["Si", -8.2, 7.4, 14.89], ["Si", -7.02, 5.42, 17.04], ["Si", -7.02, 10.91, 17.02], ["Si", -5.86, 8.88, 14.9], ["Si", -10.54, -0.74, 19.13], ["Si", -9.36, 5.41, 4.25], ["Si", -14.03, -1.32, 8.53], ["Si", -8.17, 0.72, 19.14], ["Si", -12.86, -0.72, 6.37], ["Si", -11.71, -2.75, 8.48], ["Si", -11.69, 2.75, 8.51], ["Si", -10.54, 0.73, 6.41], ["Si", -10.54, 3.37, 6.37], ["Si", -9.34, 1.36, 8.51], ["Si", -9.35, 6.83, 8.52], ["Ti", -1.17, -6.09, 10.64], ["Ti", -1.18, 2.03, 10.65], ["Ti", -2.37, -0.01, 8.52], ["Ti", -3.48, -6.12, 14.9], ["Ti", -1.14, -2.04, 14.88], ["Ti", -0.02, 0.0, 12.77], ["Ti", -5.82, -10.16, 6.42], ["Ti", 2.34, 4.09, 12.74], ["Ti", -3.47, -6.13, 6.35], ["Ti", -4.63, -8.15, 4.25], ["Ti", -1.2, -2.07, 6.4], ["Ti", -2.35, -4.12, 4.28], ["Ti", 1.18, 2.01, 6.4], ["Ti", -0.02, -0.01, 4.29], ["Ti", -3.5, 6.09, 10.63], ["Ti", -4.69, 4.09, 8.52], ["Ti", -5.81, -2.07, 14.88], ["Ti", -6.99, -4.09, 12.75], ["Ti", -4.66, -0.03, 12.75], ["Ti", -1.15, 6.1, 14.9], ["Ti", -2.31, 4.07, 12.76], ["Ti", -8.15, -6.11, 6.39], ["Ti", -4.64, -4.09, 17.02], ["Ti", -5.86, -2.04, 6.37], ["Ti", -6.99, -4.08, 4.26], ["Ti", -4.71, -0.02, 4.26], ["Ti", -5.83, -6.12, 10.63], ["Ti", -6.99, -8.12, 8.52], ["Ti", -3.53, -2.0, 10.62], ["Ti", -10.56, -2.04, 14.88], ["Ti", -11.69, -4.05, 12.75], ["Ti", -8.19, 2.0, 14.9], ["Ti", -9.36, -0.01, 12.77], ["Ti", -5.88, 6.09, 14.9], ["Ti", -7.01, 4.02, 12.8], ["Ti", -8.17, -2.0, 19.14], ["Ti", -4.71, 8.13, 12.75], ["Ti", -10.51, -2.0, 6.35], ["Ti", -6.99, 0.02, 17.01], ["Ti", -8.21, 2.03, 6.38], ["Ti", -4.68, 4.08, 17.06], ["Ti", -5.84, 6.08, 6.4], ["Ti", -7.0, 4.06, 4.26], ["Ti", -8.17, -2.04, 10.62], ["Ti", -5.84, 2.05, 10.66], ["Ti", 1.15, -2.03, 10.64], ["Ti", -11.69, 4.07, 12.76], ["Ti", -8.22, 10.2, 14.89], ["Ti", -9.38, 8.17, 12.76], ["Ti", -10.5, 2.06, 19.17], ["Ti", -12.88, 2.09, 6.38], ["Ti", -10.54, 6.11, 6.39], ["Ti", -7.05, 8.17, 17.04], ["Ti", -12.83, -2.09, 10.62], ["Ti", -14.03, -4.05, 8.5], ["Ti", -10.51, 2.01, 10.64], ["Ti", -9.35, 4.04, 8.5], ["Ru", -2.31, -8.1, 8.54], ["Ru", -0.06, 4.06, 8.44], ["Ru", -2.32, -4.11, 12.74], ["Ru", -3.53, -1.99, 2.15], ["Ru", -3.48, 2.05, 14.89], ["Ru", -3.52, 2.04, 6.42], ["Ru", -4.68, -4.13, 8.56], ["Ru", -9.34, -4.05, 8.5], ["Ru", -6.95, 0.02, 8.49], ["Ru", -11.72, 0.03, 17.03], ["Ru", -9.37, 4.02, 17.01], ["Ru", -11.67, -0.02, 8.51], ["Ru", -8.2, 6.08, 10.64]]}, "run_times": ["relaxations with the learned potential PET-MAD, and not DFT, 4 runs (210 atoms): 32 to 51 s each on 4 vCPUs (AMD EPYC, Intel Xeon).", "PBEsol relaxation, in VASP, 4 runs (210 atoms): 601 to 2,067 s each on 32 vCPUs (AMD EPYC, Intel Xeon).", "r²SCAN single point with optical matrix elements, in VASP, 6 runs (210 atoms): 1,685 to 2,865 s each on 32 vCPUs (AMD EPYC, Intel Xeon).", "PBEsol single point with optical matrix elements, in VASP, 6 runs (210 atoms): 1,251 to 3,458 s each on 32 vCPUs (AMD EPYC).", "LDA single point with optical matrix elements, in VASP, 6 runs (210 atoms): 875 to 2,412 s each on 32 vCPUs (AMD EPYC, Intel Xeon)."]}